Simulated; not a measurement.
{"series": "The residual resistivity of Al5W (space group P6_322) as it loses its order", "what_changes": "the long-range chemical order, and lastly the lattice", "about": "These values are gathered from the members' own records, and the series may have further members that aren't given here. A pair of members is compared in the methods that have both. The methods disagree on it if two put it in opposite orders, each by more than any stated margin, and it's otherwise too close to tell if one is within that margin. Signs are counted likewise. A percentage is null where the mean size is within the margin. Agreement between methods doesn't show that they're right.", "quantities": [{"quantity": "the residual resistivity, in µΩ·cm", "methods_and_checks": [{"for": ["an order of 0.74", "an order of -0.01"], "about": "The Kubo–Greenwood formula on plane-wave DFT in VASP, with our own extrapolation from an added scattering rate η to none, in three random supercells of about 200 sites, with their atoms at rest after relaxations by a learned potential and then PBEsol. The cells' scatter leaves a value unsure by several per cent or more, in all the methods alike, so close members' order is unsure. We didn't calculate whether a crystal would hold so much disorder. We compared about 680 of our results with about 3 defects for each 100 sites, in PBEsol, with the dilute limit by another method and program, which they needn't match exactly. In hosts with ample carriers, about 530 defects with no spin gave a median of 0.99 times that limit, with four fifths between 0.78 and 1.22 times, and all between 0.3 and 2.5. Another 70 weak scatterers, whose limit is under 5 µΩ·cm, gave 0.8 to 2.3 times, and 34 that were run with spin 0.2 to 1.9. In semimetals and other hosts with few carriers, 46 gave 0.1 to 3.3 times. That leaves out the cases that we call unresolved and ten whose guests lay in another place, and no larger amount was compared. The functionals share these errors, so their spread is no bound on them. This method narrowly passed its lab check on crystals. r²SCAN (or PBEsol, for three with moments) was off by a factor of 1.32 on average, where our limit for passing is 1.35, against the measured residual resistivities of 21 crystals with 2 to 26% of vacancies or solutes. It gave 0.6 to 1.3 times the measured value, but 3.5 times for one nitride whose perfect crystal is unstable. It put in the right order all ten pairs that differ only in amount, and whose measured values differ by over 20%. None had interstitials or exchanged atoms, and none was of NiAl, TiN, Ru, Mo, Rh or Ir."}, {"for": ["amorphous"], "about": "The Kubo–Greenwood formula on plane-wave DFT in VASP, with our own extrapolation from an added scattering rate η to none, in three glasses of about 140 atoms that a learned potential quenched, with their atoms at rest after relaxations by a learned potential and then PBEsol. The cells' scatter leaves a value unsure by several per cent or more, in all the methods alike, so close members' order is unsure. We haven't tested the size of the glass's cell, or the speed of its quench. This method missed its lab check on glasses. r²SCAN (or PBEsol, for one with moments) was off by a factor of 1.5 on average, where our limit for passing is 1.35, against the measured resistivities of 14 amorphous alloys of transition metals with Si, Al or N. It was too low for 12 of them, and sevenfold too low for the richest in Si. It also put two of Ti with Si in the wrong order, among three pairs that differ only in composition. All were of two elements, only one had N, and none had Cu, Ru, Rh, Ir, B, C, O or two transition metals."}], "members": [{"member": "an order of 0.74", "r²SCAN": 178.0, "PBEsol": 175.0, "LDA": 175.0}, {"member": "an order of -0.01", "note": "A cell changed its shape by 4%, which a film's surroundings might not allow.", "r²SCAN": 112.0, "PBEsol": 108.0, "LDA": 107.0}, {"member": "amorphous", "r²SCAN": 148.0, "PBEsol": 144.0, "LDA": 144.0}], "agreement": {"margin": 2.0, "all methods": {"on_each_member's_sign": {"agree": 3, "disagree": 0}, "on_each_pair's_order": {"agree": 3, "disagree": 0}}, "PBEsol against r²SCAN": {"on_each_member's_sign": {"agree": 3, "disagree": 0}, "on_each_pair's_order": {"agree": 3, "disagree": 0}, "mean_difference": -3.67, "mean_absolute_difference_as_percent_of_the_mean_size": 2.5, "mean_absolute_difference_in_changes_between_members_as_percent_of_their_mean_size": 1.5}, "LDA against r²SCAN": {"on_each_member's_sign": {"agree": 3, "disagree": 0}, "on_each_pair's_order": {"agree": 3, "disagree": 0}, "mean_difference": -4.0, "mean_absolute_difference_as_percent_of_the_mean_size": 2.7, "mean_absolute_difference_in_changes_between_members_as_percent_of_their_mean_size": 3.0}}}]}